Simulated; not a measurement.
{"property": "formation energy and charge levels of a defect in a 2D semiconductor or insulator", "host": "monolayer WSe₂ (2H)", "formula": "WSe2", "defect": "an interstitial of O inside the layer", "symbol": "O_i", "series": ["Interstitials in monolayer WSe₂, with what is put in changing", "Monolayers with O as an interstitial, with the host changing"], "method": "Plane-wave PAW DFT in our DFT code, on a free-standing monolayer that repeats only in its plane, with no symmetry and no vibrations. r²SCAN+rVV10 made 77 rough relaxations in a cell of 48 sites at one k-point, from different sites, remade bonds, random moves and net spins, and from the lowest neutral shapes among 120 relaxations in the learned potential PET-MAD and in another. r²SCAN+rVV10 relaxed the lowest few at each charge in the main cell of 108 sites at Γ, and HSE06, which has no dispersion here, relaxed the lowest few of those, and each charge's shape at the next. r²SCAN+rVV10 also tried HSE06's lowest. rev-vdW-DF2 relaxed only r²SCAN+rVV10's lowest, or failing that HSE06's. Each of these three functionals has its own lattice, which is held. Forces were brought under 0.025 eV/Å. The charges from −2 to +2 were tried. The screened hybrid is a single point on HSE06's structure. It is r²SCAN with a share of exact exchange that follows the sheet's calculated screening, from 6% at short range to 100% at long range. Spin–orbit coupling is only in the values that name it, which are single points with any moment along the normal. Each listed charge's lowest state in the main cell was tested by our DFT code's search for lower electronic states. A charged cell is corrected to a lone defect by our own form of the dielectric-slab correction (after Komsa and others, Phys. Rev. X 4, 031044), with r²SCAN+rVV10's static polarisabilities and the far atoms' potentials.", "lab_check_and_known_error": "This kind missed its lab check for levels, sites and ionisation energies, and passed it for the type of doping. The levels were measured by tunnelling in Mo and W dichalcogenides on substrates, while these sheets are free, and are themselves uncertain by 0.1 to 0.35 eV. With spin–orbit shifts added, HSE06's one-electron levels missed 21 measured depths by 0.30 eV on average (14% of the gap, against a mark of 10%), mostly by being shallower, and ordered 87% of clearly different pairs rightly. Its charge transition levels missed 12 by 0.29 eV (15%), the screened hybrid's by 0.27 (14%), and both ordered only 55% rightly. HSE06 had the measured type of doping in 24 of 26 cases, and the site, shape or spin in 10 of 14, some of them measured on thicker crystals, and two hosts' ionisation energies missed by 3% on average. Before doubtful measurements were set aside those were 25 of 29, 10 of 15 and, for three hosts, 6%. No formation energy was checked against a measurement. In r²SCAN+rVV10, and mostly in Mo and W dichalcogenides, a cell about twice as large moved formation energies and levels by 0.02 eV on average (under 1% of the mean energy or gap), though a shallow carrier's can move by 0.2. In that functional VASP repeated 49 formation energies to 0.02 eV on average (0.7% of their mean size), and 99 levels to under 0.01 eV (0.3% of the gap). In 59 cases from across this kind, a search with three times the starts found an HSE06 state that was over 0.1 eV lower (4% of a typical gap) at 10 of 195 charges, by up to 0.85 eV, though at none in a Mo or W dichalcogenide.", "definitions": "A defect counts as named while its guests stay near their sites and no other atom leaves its own by most of a bond. Other defects of the same atoms, such as swaps, weren't searched in full. Charge transition levels are thermodynamic, between the lowest shapes and spins found at each charge, and include the weakly screened energy of charging a sheet in vacuum. Of the band gaps, only the screened hybrid's and G₀W₀'s have that energy too, so a level just beyond another method's edge (a negative depth) can be inside a free sheet's gap. The screened hybrid's depths can be a few tenths of an eV too large, as its gap is mostly wider than G₀W₀'s and lacks spin–orbit coupling. A substrate or a dielectric would narrow the gap, and make donors and acceptors shallower. A carrier spreads over the cell if its mean weight on the outer half of the atoms is over 60% of that on all. A charge that is only such a carrier isn't counted, and a method that doesn't hold a charge has no value for its levels. A defect that is positive at mid-gap acts as a donor, and one that is negative as an acceptor, while a neutral one may still be a deep trap. There two charges are given where a level lies within 0.1 eV, and a neutral defect's spread carrier counts as given up. The screening length is 2π times the in-plane polarisability. One-electron levels are Kohn–Sham eigenvalues above that method's valence band, aligned by the far atoms with no charge correction. They're among the ten bands on either side of the last filled one, less those that spread over the cell. Without spin or spin–orbit coupling each holds two electrons. HSE06's solid reservoirs have r²SCAN+rVV10's cells, which are scaled to its own minimum unless they hold layers, chains or molecules. In a limit that is rich in one of the host's elements, the monolayer sets the other's, and no further compound is considered. A method in which the monolayer is unstable against its elements has no such limits. Heights count from the bent sheet, and nearest atoms are in Å from the defect's middle, with z along the normal. Moments are Hirshfeld's. A small v is a vacancy.", "notes": ["At the charge +2, r²SCAN+rVV10 didn't hold a further hole at the defect.", "In r²SCAN+rVV10 the level to the charge +1 lies well inside the valence band, and isn't listed.", "In HSE06 the level to the charge -2 lies well inside the conduction band, and isn't listed.", "In the screened hybrid the charge -1 is stable over less than 0.15 eV, which is within the method's error."], "host_values": {"lattice_constants_Å": {"HSE06": [3.287], "r²SCAN+rVV10": [3.299], "rev-vdW-DF2": [3.304]}, "bonds_in_HSE06_Å": {"W–Se": [2.52]}, "band_gap_eV": {"HSE06": 2.08, "screened hybrid": 2.58, "r²SCAN+rVV10": 1.7, "rev-vdW-DF2": 1.6, "r²SCAN+rVV10 with spin–orbit coupling": 1.41, "G₀W₀ from r²SCAN, on HSE06's structure": 2.35}, "valence_band_from_the_vacuum_eV": {"HSE06": -5.47, "screened hybrid": -5.77, "r²SCAN+rVV10": -5.34, "rev-vdW-DF2": -5.31, "r²SCAN+rVV10 with spin–orbit coupling": -5.09}, "static_screening_length_in_r²SCAN+rVV10_Å": 44.1, "formation_energy_eV_per_formula_unit": {"HSE06": -1.94, "r²SCAN+rVV10": -1.62, "rev-vdW-DF2": -1.48}}, "formation_energy_when_neutral_eV": {"from O₂ gas": {"HSE06": 0.15, "r²SCAN+rVV10": -0.38, "rev-vdW-DF2": -0.49}}, "energy_released_as_the_free_neutral_atom_joins_the_sheet_eV": {"HSE06": 2.57, "r²SCAN+rVV10": 3.21, "rev-vdW-DF2": 3.57}, "charge_with_the_Fermi_level_at_mid_gap": {"HSE06": "0", "screened hybrid": "0", "r²SCAN+rVV10": "0", "rev-vdW-DF2": "0"}, "charges_stable_within_the_gap": {"HSE06": [0], "screened hybrid": [0, -1]}, "charge_transition_levels": [{"transition": "(0/-1)", "from_the_vacuum_eV": {"HSE06": -3.15, "screened hybrid": -3.23, "r²SCAN+rVV10": -3.32, "rev-vdW-DF2": -3.44, "r²SCAN+rVV10 with spin–orbit coupling": -3.34}, "above_the_valence_band_eV": {"HSE06": 2.33, "screened hybrid": 2.54, "r²SCAN+rVV10": 2.03, "rev-vdW-DF2": 1.88, "r²SCAN+rVV10 with spin–orbit coupling": 1.74}, "below_the_conduction_band_eV": {"HSE06": -0.25, "screened hybrid": 0.04, "r²SCAN+rVV10": -0.32, "rev-vdW-DF2": -0.28, "r²SCAN+rVV10 with spin–orbit coupling": -0.33}}], "agreement_of_the_methods": "HSE06, r²SCAN+rVV10 and rev-vdW-DF2 disagree on the sign of the formation energy from the elements, and span 0.64 eV, or 131% of the largest. HSE06, screened hybrid, r²SCAN+rVV10 and rev-vdW-DF2 agree on its charge at mid-gap. From the vacuum, the 4 functionals' (0/-1) levels span 0.29 eV, or 14% of HSE06's gap.", "states": [{"charge": 0, "method": "HSE06", "net_spin_μB": 0, "structure": "One O lies in the sheet's middle plane, in a hollow, with 3 W at 1.98 Å.", "Bader_charges_e": ["O -1.23"], "one_electron_levels_in_the_gap_eV": {"HSE06": [], "r²SCAN+rVV10 with spin–orbit coupling": []}, "nearest_atoms": ["O 0.00 0.00 -0.01", "W 0.00 1.98 -0.01", "W 1.72 -0.99 -0.01", "W -1.72 -0.99 -0.01", "Se -1.75 1.01 -1.70", "Se 1.76 1.01 -1.70", "Se -1.75 1.01 1.69", "Se 0.00 -2.03 1.68", "Se 0.00 -2.03 -1.70", "Se 1.75 1.01 1.69", "W 3.35 1.93 0.00", "W -3.35 1.94 0.00", "W 0.00 -3.87 -0.01"]}, {"charge": -1, "method": "HSE06", "net_spin_μB": 1, "structure": "One O lies in the sheet's middle plane, in a hollow, with 3 W at 2.00 Å.", "largest_moments_μB": ["W 0.14", "W 0.14", "W 0.14", "W 0.13", "W 0.13", "W 0.12"], "Bader_charges_e": ["O -1.22"], "one_electron_levels_in_the_gap_eV": {"HSE06": ["1.86: up, filled, 61% on W, 36% on Se"], "r²SCAN+rVV10 with spin–orbit coupling": ["1.39: filled"]}, "charge_correction_eV": 0.75, "nearest_atoms": ["O 0.00 0.00 0.00", "W 0.00 2.00 0.00", "W 1.73 -1.00 0.00", "W -1.73 -1.00 0.00", "Se 1.74 1.00 -1.69", "Se 0.00 -2.01 1.69", "Se 0.00 -2.01 -1.69", "Se -1.74 1.00 1.69", "Se -1.74 1.00 -1.69", "Se 1.74 1.00 1.69", "W 3.35 1.93 0.00", "W -3.35 1.93 0.00", "W 0.00 -3.87 0.00"]}], "lowest_neutral_shapes_of_the_search": [{"method": "r²SCAN+rVV10, roughly, in the small cell", "above_the_lowest_eV": 0.0, "net_spin_μB": 0, "structure": "One O lies in the sheet's middle plane, in a hollow, with 3 W at 1.99 Å."}, {"method": "r²SCAN+rVV10, roughly, in the small cell", "above_the_lowest_eV": 1.58, "net_spin_μB": 0, "structure": "One O lies 1.32 Å from the sheet's middle plane, in a hollow, with 1 Se at 1.82 Å and 2 W at 2.09 Å. Of the host's atoms, these have drawn apart: Se–W from 2.53 to 3.31 Å (×2)."}], "run_times": ["r²SCAN+rVV10 single point in our DFT code (48 atoms): 18 s on 4 vCPUs (AMD EPYC).", "r²SCAN+rVV10 rough relaxations of the search, up to eight in turn, in our DFT code, 15 runs (49 atoms): 125 to 1,658 s each on 4 vCPUs (AMD EPYC, Intel Xeon).", "relaxations with a learned potential, and not DFT (49 atoms): 6 s on one shared H100.", "relaxations with the learned potential PET-MAD, and not DFT (49 atoms): 160 s on 16 vCPUs (AMD EPYC).", "r²SCAN+rVV10 single point in our DFT code, 4 runs (108 to 109 atoms): 47 to 162 s each on 16 vCPUs (AMD EPYC, Intel Xeon).", "r²SCAN+rVV10 relaxation in our DFT code, 8 runs (109 atoms): 82 to 275 s each on 16 vCPUs (AMD EPYC, Intel Xeon).", "HSE06 single point in our DFT code (108 atoms): 17 s on one H200.", "HSE06 relaxation in our DFT code, 2 runs (109 atoms): 17 to 25 s each on one H200.", "HSE06 relaxation in our DFT code, 2 runs (109 atoms): 535 to 1,245 s each on 16 vCPUs (AMD EPYC, Intel Xeon).", "HSE06 search for a lower electronic state in our DFT code, 2 runs (109 atoms): 70 to 71 s each on one H200.", "r²SCAN+rVV10 search for a lower electronic state in our DFT code, 2 runs (109 atoms): 602 to 1,182 s each on 16 vCPUs (AMD EPYC, Intel Xeon).", "screened hybrid single point in our DFT code (108 atoms): 36 s on one H200.", "screened hybrid single point with a search for a lower electronic state in our DFT code, 2 runs (109 atoms): 59 to 181 s each on one H200.", "rev-vdW-DF2 single point in our DFT code (108 atoms): 42 s on 16 vCPUs (AMD EPYC).", "rev-vdW-DF2 relaxation with a search for a lower electronic state in our DFT code, 3 runs (109 atoms): 105 to 343 s each on 16 vCPUs (AMD EPYC, Intel Xeon).", "r²SCAN+rVV10 spin–orbit single point in our DFT code (108 atoms): 15 s on one H200.", "r²SCAN+rVV10 spin–orbit single point with a search for a lower electronic state in our DFT code, 2 runs (109 atoms): 28 to 52 s each on one H200.", "HSE06 search for a lower electronic state in our DFT code, in which at least one calculation stopped for want of memory (109 atoms): 3,201 s on 16 vCPUs (AMD EPYC).", "HSE06 search for a lower electronic state in our DFT code (109 atoms): 11,190 s on 60 vCPUs (AMD EPYC).", "screened hybrid single point with a search for a lower electronic state in our DFT code (109 atoms): 98 s on one H100."]}